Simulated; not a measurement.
{"property": "formation energy and charge levels of a defect in a 2D semiconductor or insulator", "host": "monolayer MoSe₂ (2H)", "formula": "MoSe2", "defect": "C on a site of Mo", "symbol": "C_Mo", "series": ["Atoms on a site of Mo, in monolayer MoSe₂, with what is put in changing", "Monolayers with C on the site of a cation, with the host changing"], "method": "Plane-wave PAW DFT in our DFT code, on a free-standing monolayer that repeats only in its plane, with no symmetry and no vibrations. r²SCAN+rVV10 made 95 rough relaxations in a cell of 48 sites at one k-point, from different sites, remade bonds, random moves and net spins, and from the lowest neutral shapes among 120 relaxations in a learned potential. The search had no starts from the learned potential PET-MAD. In 3,051 other cases its starts gave a neutral form over 0.1 eV (4% of a typical gap) below the other first starts' in 1.0%, and such a form of another defect in 2.4%. That test covered only neutral states. r²SCAN+rVV10 relaxed the lowest few at each charge in the main cell of 108 sites at Γ, and HSE06, which has no dispersion here, relaxed the lowest few of those, and each charge's shape at the next. r²SCAN+rVV10 also tried HSE06's lowest. rev-vdW-DF2 relaxed only r²SCAN+rVV10's lowest, or failing that HSE06's. Each of these three functionals has its own lattice, which is held. Forces were brought under 0.025 eV/Å. The charges from −2 to +2 were tried. The screened hybrid is a single point on HSE06's structure. It is r²SCAN with a share of exact exchange that follows the sheet's calculated screening, from 6% at short range to 100% at long range. Spin–orbit coupling is only in the values that name it, which are single points with any moment along the normal. Each listed charge's lowest state in the main cell was tested by our DFT code's search for lower electronic states. A charged cell is corrected to a lone defect by our own form of the dielectric-slab correction (after Komsa and others, Phys. Rev. X 4, 031044), with r²SCAN+rVV10's static polarisabilities and the far atoms' potentials.", "lab_check_and_known_error": "This kind missed its lab check for levels, sites and ionisation energies, and passed it for the type of doping. The levels were measured by tunnelling in Mo and W dichalcogenides on substrates, while these sheets are free, and are themselves uncertain by 0.1 to 0.35 eV. With spin–orbit shifts added, HSE06's one-electron levels missed 21 measured depths by 0.30 eV on average (14% of the gap, against a mark of 10%), mostly by being shallower, and ordered 87% of clearly different pairs rightly. Its charge transition levels missed 12 by 0.29 eV (15%), the screened hybrid's by 0.27 (14%), and both ordered only 55% rightly. HSE06 had the measured type of doping in 24 of 26 cases, and the site, shape or spin in 10 of 14, some of them measured on thicker crystals, and two hosts' ionisation energies missed by 3% on average. Before doubtful measurements were set aside those were 25 of 29, 10 of 15 and, for three hosts, 6%. No formation energy was checked against a measurement. In r²SCAN+rVV10, and mostly in Mo and W dichalcogenides, a cell about twice as large moved formation energies and levels by 0.02 eV on average (under 1% of the mean energy or gap), though a shallow carrier's can move by 0.2. In that functional VASP repeated 49 formation energies to 0.02 eV on average (0.7% of their mean size), and 99 levels to under 0.01 eV (0.3% of the gap). In 59 cases from across this kind, a search with three times the starts found an HSE06 state that was over 0.1 eV lower (4% of a typical gap) at 10 of 195 charges, by up to 0.85 eV, though at none in a Mo or W dichalcogenide.", "definitions": "A defect counts as named while its guests stay near their sites and no other atom leaves its own by most of a bond. Other defects of the same atoms, such as swaps, weren't searched in full. Charge transition levels are thermodynamic, between the lowest shapes and spins found at each charge, and include the weakly screened energy of charging a sheet in vacuum. Of the band gaps, only the screened hybrid's and G₀W₀'s have that energy too, so a level just beyond another method's edge (a negative depth) can be inside a free sheet's gap. The screened hybrid's depths can be a few tenths of an eV too large, as its gap is mostly wider than G₀W₀'s and lacks spin–orbit coupling. A substrate or a dielectric would narrow the gap, and make donors and acceptors shallower. A carrier spreads over the cell if its mean weight on the outer half of the atoms is over 60% of that on all. A charge that is only such a carrier isn't counted, and a method that doesn't hold a charge has no value for its levels. A defect that is positive at mid-gap acts as a donor, and one that is negative as an acceptor, while a neutral one may still be a deep trap. There two charges are given where a level lies within 0.1 eV, and a neutral defect's spread carrier counts as given up. The screening length is 2π times the in-plane polarisability. One-electron levels are Kohn–Sham eigenvalues above that method's valence band, aligned by the far atoms with no charge correction. They're among the ten bands on either side of the last filled one, less those that spread over the cell. Without spin or spin–orbit coupling each holds two electrons. HSE06's solid reservoirs have r²SCAN+rVV10's cells, which are scaled to its own minimum unless they hold layers, chains or molecules. In a limit that is rich in one of the host's elements, the monolayer sets the other's, and no further compound is considered. A method in which the monolayer is unstable against its elements has no such limits. Heights count from the bent sheet, and nearest atoms are in Å from the defect's middle, with z along the normal. Moments are Hirshfeld's. A small v is a vacancy.", "notes": ["C_Mo(0) has opposed moments in HSE06, which favours them, so it may be a broken-symmetry stand-in for the true spin state. Its largest moment is 0.3 μB there, and 0.0 in r²SCAN+rVV10.", "In r²SCAN+rVV10 the level to the charge +2 lies well inside the valence band, and isn't listed.", "In the screened hybrid the charge -2 is stable over less than 0.15 eV, which is within the method's error."], "host_values": {"lattice_constants_Å": {"HSE06": [3.281], "r²SCAN+rVV10": [3.304], "rev-vdW-DF2": [3.304]}, "bonds_in_HSE06_Å": {"Mo–Se": [2.51]}, "band_gap_eV": {"HSE06": 1.98, "screened hybrid": 2.44, "r²SCAN+rVV10": 1.57, "rev-vdW-DF2": 1.49, "r²SCAN+rVV10 with spin–orbit coupling": 1.46, "G₀W₀ from r²SCAN, on HSE06's structure": 2.18}, "valence_band_from_the_vacuum_eV": {"HSE06": -5.72, "screened hybrid": -5.99, "r²SCAN+rVV10": -5.58, "rev-vdW-DF2": -5.53, "r²SCAN+rVV10 with spin–orbit coupling": -5.48}, "static_screening_length_in_r²SCAN+rVV10_Å": 49.5, "carriers_trapped_by_the_perfect_sheet": {"about": "In the same cells and methods, the sheet with no defect was searched for a pair of holes or of electrons that traps itself, from joined atoms and broken bonds, and in HSE06 for a single carrier, from a few distortions. A positive depth means that they are lower trapped than in the band, and a negative one that the state is metastable. No barrier to trapping was calculated, and none of this was checked against a measurement.", "states": [{"carriers": "an electron", "structure_in_HSE06": "No bond is made or broken. The largest moment is 0.53 μB, on Mo.", "transition": "(0/-1)", "below_the_conduction_band_eV": {"HSE06": -0.29, "screened hybrid": -0.07}}]}, "formation_energy_eV_per_formula_unit": {"HSE06": -2.31, "r²SCAN+rVV10": -2.05, "rev-vdW-DF2": -1.85}}, "formation_energy_when_neutral_eV": {"from graphite and bcc Mo": {"HSE06": 7.47, "r²SCAN+rVV10": 7.24, "rev-vdW-DF2": 6.85}, "on the two limits": "They are lower bounds, since a guest's own compounds with the host's elements may form first, which can raise them by several eV.", "Mo-rich, with C from graphite": {"HSE06": 7.47, "r²SCAN+rVV10": 7.24, "rev-vdW-DF2": 6.85}, "Se-rich, with C from graphite": {"HSE06": 5.17, "r²SCAN+rVV10": 5.19, "rev-vdW-DF2": 5.01}}, "charge_with_the_Fermi_level_at_mid_gap": {"HSE06": "0", "screened hybrid": "0", "r²SCAN+rVV10": "0", "rev-vdW-DF2": "0"}, "charges_stable_within_the_gap": {"HSE06": [1, 0, -1], "screened hybrid": [1, 0, -1, -2]}, "charge_transition_levels": [{"transition": "(+1/0)", "from_the_vacuum_eV": {"HSE06": -5.57, "screened hybrid": -5.53, "r²SCAN+rVV10": -5.53, "rev-vdW-DF2": -5.55, "r²SCAN+rVV10 with spin–orbit coupling": -5.52}, "above_the_valence_band_eV": {"HSE06": 0.15, "screened hybrid": 0.45, "r²SCAN+rVV10": 0.05, "rev-vdW-DF2": -0.02, "r²SCAN+rVV10 with spin–orbit coupling": -0.04}, "below_the_conduction_band_eV": {"HSE06": 1.83, "screened hybrid": 1.98, "r²SCAN+rVV10": 1.52, "rev-vdW-DF2": 1.51, "r²SCAN+rVV10 with spin–orbit coupling": 1.5}}, {"transition": "(0/-1)", "from_the_vacuum_eV": {"HSE06": -4.57, "screened hybrid": -4.59, "r²SCAN+rVV10": -4.61, "rev-vdW-DF2": -4.59, "r²SCAN+rVV10 with spin–orbit coupling": -4.61}, "above_the_valence_band_eV": {"HSE06": 1.15, "screened hybrid": 1.39, "r²SCAN+rVV10": 0.97, "rev-vdW-DF2": 0.94, "r²SCAN+rVV10 with spin–orbit coupling": 0.87}, "below_the_conduction_band_eV": {"HSE06": 0.83, "screened hybrid": 1.04, "r²SCAN+rVV10": 0.6, "rev-vdW-DF2": 0.55, "r²SCAN+rVV10 with spin–orbit coupling": 0.59}}, {"transition": "(-1/-2)", "from_the_vacuum_eV": {"HSE06": -3.64, "screened hybrid": -3.65, "r²SCAN+rVV10": -3.69, "rev-vdW-DF2": -3.73, "r²SCAN+rVV10 with spin–orbit coupling": -3.68}, "above_the_valence_band_eV": {"HSE06": 2.08, "screened hybrid": 2.34, "r²SCAN+rVV10": 1.89, "rev-vdW-DF2": 1.8, "r²SCAN+rVV10 with spin–orbit coupling": 1.8}, "below_the_conduction_band_eV": {"HSE06": -0.1, "screened hybrid": 0.1, "r²SCAN+rVV10": -0.32, "rev-vdW-DF2": -0.31, "r²SCAN+rVV10 with spin–orbit coupling": -0.33}, "notes_on_the_results": {"caution": ["In HSE06 and the screened hybrid the perfect sheet's own level for trapped electrons is deeper than this one or within 0.2 eV of it, so in this step the defect holds them little better, if at all."]}}], "agreement_of_the_methods": "HSE06, r²SCAN+rVV10 and rev-vdW-DF2 agree on the sign of the formation energy from the elements, and span 0.62 eV, or 8% of the largest. HSE06, screened hybrid, r²SCAN+rVV10 and rev-vdW-DF2 agree on its charge at mid-gap. From the vacuum, the 4 functionals' (+1/0) levels span 0.04 eV, or 2% of HSE06's gap. From the vacuum, the 4 functionals' (0/-1) levels span 0.04 eV, or 2% of HSE06's gap. From the vacuum, the 4 functionals' (-1/-2) levels span 0.09 eV, or 5% of HSE06's gap.", "states": [{"charge": 1, "method": "HSE06", "net_spin_μB": 1, "structure": "One Se lies 0.84 Å inwards and 0.78 Å sideways from a site of Se, with 1 C at 1.98 Å, 2 Mo at 2.58 Å and 2 Se at 2.84 and 2.88 Å. One C lies 0.97 Å along the normal and 0.21 Å sideways from a site of Mo, with 4 Se at 1.98 Å. From it, that site's other neighbours are 2 Se at 3.41 Å. Those two sites are 2.51 Å apart.", "largest_moments_μB": ["Mo 0.48", "Mo 0.45", "Mo -0.23", "Mo -0.21", "Se 0.14", "Se 0.11", "Mo 0.07"], "Bader_charges_e": ["Se -0.03", "C -0.63"], "one_electron_levels_in_the_gap_eV": {"HSE06": ["0.89: up, empty, 60% on Mo, 39% on Se", "1.79: up, empty, 72% on Mo, 26% on Se", "1.93: up, empty, 57% on Mo, 40% on Se", "0.75: down, empty, 67% on Mo, 32% on Se", "0.91: down, empty, 56% on Se, 43% on Mo"], "r²SCAN+rVV10 with spin–orbit coupling": ["0.35: empty", "0.43: empty", "0.47: empty", "1.32: empty", "1.44 (×2): empty"]}, "charge_correction_eV": 0.72, "nearest_atoms": ["Se 0.03 -0.02 -0.78", "C -0.75 0.43 0.98", "Se 0.75 -0.43 1.94", "Se -0.88 2.34 1.53", "Se -2.46 -0.41 1.53", "Mo 0.68 -2.33 0.16", "Mo 2.36 0.57 0.16", "Se -2.65 -0.53 -1.69", "Se -0.87 2.56 -1.69", "Se 2.30 -3.19 -1.55", "Se 3.91 -0.40 -1.56", "Se 2.37 2.40 -1.61", "Se -0.89 -3.25 -1.61", "Mo -4.23 0.50 -0.12", "Mo -2.55 3.41 -0.12", "Mo -2.60 -2.40 -0.02", "Mo 0.78 3.45 -0.02", "Se 2.37 2.51 1.71", "Se -0.99 -3.31 1.71"], "next_states_found": [{"higher_by_eV": {"HSE06": 0.16}, "net_spin_μB": 1, "structure": "One C lies 0.48 Å along the normal and 1.19 Å sideways from a site of Mo, with 3 Se at 1.91 and 1.94 (×2) Å and 2 Mo at 2.22 and 2.69 Å. From it, that site's other neighbours are 3 Se at 3.08, 3.38 and 3.91 Å. The sheet bends by 0.2 Å across the cell."}, {"higher_by_eV": {"HSE06": 0.18}, "net_spin_μB": 3, "structure": "One Se lies 0.76 Å inwards and 0.68 Å sideways from a site of Se, with 1 C at 2.00 Å and 2 Mo at 2.58 Å. One C lies 0.91 Å along the normal and 0.28 Å sideways from a site of Mo, with 4 Se at 1.97 and 2.00 (×3) Å. From it, that site's other neighbours are 2 Se at 3.42 Å. Those two sites are 2.51 Å apart."}]}, {"charge": 0, "method": "HSE06", "net_spin_μB": 0, "structure": "One Se lies 0.82 Å inwards and 0.78 Å sideways from a site of Se, with 1 C at 1.98 Å, 2 Mo at 2.57 Å and 3 Se at 2.84 and 2.87 (×2) Å. One C lies 0.95 Å along the normal and 0.19 Å sideways from a site of Mo, with 4 Se at 1.98 Å. From it, that site's other neighbours are 2 Se at 3.39 Å. Those two sites are 2.51 Å apart.", "largest_moments_μB": ["Mo 0.28", "Mo -0.28", "Se -0.27", "Se 0.27", "Mo 0.24", "Mo -0.24", "Mo 0.19"], "Bader_charges_e": ["Se -0.04", "C -0.63"], "one_electron_levels_in_the_gap_eV": {"HSE06": ["0.21: up, filled, 69% on Mo, 30% on Se", "1.07: up, empty, 53% on Se, 46% on Mo", "0.21: down, filled, 69% on Mo, 30% on Se", "1.07: down, empty, 53% on Se, 46% on Mo"], "r²SCAN+rVV10 with spin–orbit coupling": ["0.21 (×2): filled", "0.61 (×2): empty"]}, "nearest_atoms": ["Se 0.04 -0.02 -0.80", "C -0.76 0.44 0.95", "Se 0.73 -0.42 1.93", "Se -0.87 2.33 1.51", "Se -2.45 -0.41 1.51", "Mo 0.65 -2.33 0.16", "Mo 2.34 0.61 0.16", "Se -0.86 2.55 -1.69", "Se -2.64 -0.53 -1.69", "Se 2.29 -3.18 -1.55", "Se 3.90 -0.39 -1.55", "Se 2.37 2.40 -1.62", "Se -0.89 -3.25 -1.62", "Mo -2.54 3.42 -0.12", "Mo -4.23 0.49 -0.12", "Mo 0.81 3.45 -0.01", "Mo -2.58 -2.42 -0.01", "Se 2.39 2.52 1.72", "Se -0.99 -3.33 1.72"], "next_states_found": [{"higher_by_eV": {"HSE06": 0.09}, "net_spin_μB": 2, "structure": "One Se lies 0.78 Å inwards and 0.67 Å sideways from a site of Se, with 1 C at 2.00 Å, 2 Mo at 2.55 Å and 1 Se at 2.86 Å. One C lies 0.92 Å along the normal and 0.26 Å sideways from a site of Mo, with 4 Se at 1.98 (×3) and 2.00 Å. From it, that site's other neighbours are 2 Se at 3.39 Å. Those two sites are 2.51 Å apart."}, {"higher_by_eV": {"HSE06": 0.32}, "net_spin_μB": 0, "structure": "One C lies 0.48 Å along the normal and 1.17 Å sideways from a site of Mo, with 3 Se at 1.91 and 1.93 (×2) Å and 2 Mo at 2.23 and 2.72 Å. From it, that site's other neighbours are 3 Se at 3.09, 3.32 and 3.84 Å."}]}, {"charge": -1, "method": "HSE06", "net_spin_μB": 1, "structure": "One Se lies 0.76 Å inwards and 0.72 Å sideways from a site of Se, with 1 C at 2.00 Å, 2 Mo at 2.57 Å and 1 Se at 2.87 Å. One C lies 0.90 Å along the normal and 0.22 Å sideways from a site of Mo, with 4 Se at 1.98 (×3) and 2.00 Å. From it, that site's other neighbours are 2 Se at 3.39 Å. Those two sites are 2.51 Å apart.", "largest_moments_μB": ["Mo 0.26", "Mo 0.26", "Mo 0.22", "Mo 0.22", "Mo -0.17", "Mo -0.17", "Se 0.14"], "Bader_charges_e": ["Se -0.02", "C -0.61"], "one_electron_levels_in_the_gap_eV": {"HSE06": ["0.08: up, filled, 69% on Mo, 29% on Se", "0.36: up, filled, 62% on Mo, 38% on Se", "0.58: up, filled, 53% on Se, 46% on Mo", "0.15 (×2): down, filled, 56% on Mo, 44% on Se", "0.54: down, filled, 50% on Mo, 49% on Se", "1.34: down, empty, 51% on Mo, 48% on Se"], "r²SCAN+rVV10 with spin–orbit coupling": ["0.06 (×2): filled", "0.10: filled", "0.36: filled", "0.45: filled", "0.51: filled", "0.88: empty"]}, "charge_correction_eV": 0.71, "nearest_atoms": ["Se 0.41 -0.24 -0.86", "C -0.41 0.24 0.89", "Se 1.05 -0.60 1.91", "Se -2.12 -0.58 1.47", "Se -0.55 2.13 1.47", "Mo 0.99 -2.52 0.16", "Mo 2.68 0.41 0.16", "Se -0.55 2.38 -1.73", "Se -2.34 -0.72 -1.73", "Se 4.23 -0.58 -1.55", "Se 2.62 -3.37 -1.55", "Se 2.69 2.20 -1.61", "Se -0.56 -3.43 -1.61", "Mo -2.22 3.24 -0.12", "Mo -3.92 0.31 -0.12", "Mo 1.13 3.26 -0.02", "Mo -2.26 -2.61 -0.02", "Se 2.70 2.33 1.71", "Se -0.67 -3.50 1.71"], "next_states_found": [{"higher_by_eV": {"HSE06": 0.23}, "net_spin_μB": 1, "structure": "One C lies 0.44 Å along the normal and 1.17 Å sideways from a site of Mo, with 3 Se at 1.91 and 1.93 (×2) Å and 2 Mo at 2.23 and 2.74 Å. From it, that site's other neighbours are 3 Se at 3.09, 3.36 and 3.79 Å."}]}, {"charge": -2, "method": "HSE06", "net_spin_μB": 0, "structure": "One C lies 0.85 Å along the normal and 0.27 Å sideways from a site of Mo, with 4 Se at 1.96, 1.98 (×2) and 2.01 Å. From it, that site's other neighbours are 2 Se at 3.39 Å. Around a taken site of Mo, Se–Se has closed from 3.30 to 2.88 Å.", "Bader_charges_e": ["C -0.60"], "one_electron_levels_in_the_gap_eV": {"HSE06": ["0.22 (×2): filled, 56% on Mo, 42% on Se", "0.68: filled, 51% on Se, 48% on Mo", "0.87: filled, 52% on Se, 47% on Mo"], "r²SCAN+rVV10 with spin–orbit coupling": ["0.19 (×4): filled", "0.61 (×2): filled", "0.78 (×2): filled"]}, "charge_correction_eV": 2.89, "nearest_atoms": ["C 0.00 0.00 0.83", "Se 0.85 -0.49 -0.92", "Se 1.43 -0.83 1.89", "Se -0.19 1.88 1.42", "Se -1.72 -0.78 1.42", "Se -0.18 2.17 -1.76", "Se -1.97 -0.93 -1.76", "Mo 3.08 0.16 0.15", "Mo 1.40 -2.75 0.15", "Mo -1.89 3.00 -0.10", "Mo -3.54 0.13 -0.10", "Mo 1.49 3.05 -0.04", "Mo -1.90 -2.81 -0.04", "Se 3.05 2.10 1.69", "Se -0.30 -3.70 1.69"]}], "lowest_neutral_shapes_of_the_search": [{"method": "r²SCAN+rVV10, roughly, in the small cell", "above_the_lowest_eV": 0.0, "net_spin_μB": 0, "structure": "One Se lies 0.82 Å inwards and 0.82 Å sideways from a site of Se, with 1 C at 2.00 Å, 2 Mo at 2.59 Å and 3 Se at 2.87 (×2) and 2.88 Å. One C lies 0.97 Å along the normal and 0.18 Å sideways from a site of Mo, with 4 Se at 2.00 Å. From it, that site's other neighbours are 2 Se at 3.41 Å. Those two sites are 2.53 Å apart."}, {"method": "r²SCAN+rVV10, roughly, in the small cell", "above_the_lowest_eV": 0.16, "net_spin_μB": 0, "structure": "One C lies 0.47 Å along the normal and 1.18 Å sideways from a site of Mo, with 3 Se at 1.92 and 1.94 (×2) Å and 2 Mo at 2.23 and 2.73 Å. From it, that site's other neighbours are 3 Se at 3.11, 3.32 and 3.86 Å."}, {"method": "r²SCAN+rVV10, roughly, in the small cell", "above_the_lowest_eV": 0.53, "net_spin_μB": 2, "structure": "One C lies 1.35 Å along the normal from a site of Mo, with 3 Se at 1.91 Å. From it, that site's other neighbours are 3 Se at 3.39 (×2) and 3.53 Å."}, {"method": "r²SCAN+rVV10, roughly, in the small cell", "above_the_lowest_eV": 0.66, "net_spin_μB": 0, "structure": "One C lies 1.58 Å along the normal from a site of Mo, with 3 Se at 1.89 Å. From it, that site's other neighbours are 3 Se at 3.55 (×2) and 3.83 Å."}], "run_times": ["r²SCAN+rVV10 single point in our DFT code (48 atoms): 16 s on 4 vCPUs (AMD EPYC).", "r²SCAN+rVV10 rough relaxations of the search, up to eight in turn, in our DFT code, 21 runs (48 atoms): 81 to 1,374 s each on 4 vCPUs (AMD EPYC 9755).", "relaxations with a learned potential, and not DFT (48 atoms): 7 s on one shared H100.", "r²SCAN+rVV10 single point in our DFT code, 6 runs (108 atoms): 37 to 171 s each on 16 vCPUs (AMD EPYC, AMD EPYC 9755, Intel Xeon 6975P-C).", "r²SCAN+rVV10 relaxation in our DFT code, 17 runs (108 atoms): 108 to 315 s each on 16 vCPUs (AMD EPYC 9755, Intel Xeon 6975P-C).", "HSE06 single point in our DFT code (108 atoms): 18 s on one H200.", "HSE06 relaxation in our DFT code, 11 runs (108 atoms): 13 to 29 s each on one H100.", "HSE06 search for a lower electronic state in our DFT code, 4 runs (108 atoms): 56 to 101 s each on one H100.", "r²SCAN+rVV10 search for a lower electronic state in our DFT code, 5 runs (108 atoms): 567 to 845 s each on 16 vCPUs (AMD EPYC 9755, Intel Xeon 6975P-C).", "screened hybrid single point in our DFT code (108 atoms): 23 s on one H200.", "screened hybrid single point with a search for a lower electronic state in our DFT code, 4 runs (108 atoms): 47 to 132 s each on one H100.", "rev-vdW-DF2 single point in our DFT code (108 atoms): 30 s on 16 vCPUs (AMD EPYC).", "rev-vdW-DF2 relaxation with a search for a lower electronic state in our DFT code, 4 runs (108 atoms): 107 to 426 s each on 16 vCPUs (AMD EPYC 9755).", "r²SCAN+rVV10 spin–orbit single point in our DFT code (108 atoms): 14 s on one H200.", "r²SCAN+rVV10 spin–orbit single point with a search for a lower electronic state in our DFT code, 4 runs (108 atoms): 21 to 51 s each on one H100."]}